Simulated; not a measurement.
{"formula": "Ba2InIrO6", "space_group": "C2/m", "property": "surface energy and band edges", "of": {"face": "(1 0 0)", "termination": "BaO (out of Ba2InIrO), with 2 O at 0.85 Å, BaInIr (out of Ba2InIrO) at 1.64 Å and O at 2.00 Å beneath it as cut"}, "method": {"name": "r²SCAN on a slab", "program": "dft", "known_error": "Magnets with a gap are untested, and on ten faces of other crystals ionisation energies were on average 0.8 eV too low in r²SCAN and 0.4 eV off in HSE06, and up to 1.7 and 1.1 too low."}, "notes": ["The slab was started in the crystal's magnetic order, and no other was tried at the face.", "The moments are sizes, for each element's outermost atoms, however deep those lie. Each is within a sphere whose radius is about 0.4 of its atom's shortest bond, so a change in that bond at the face changes the value by that alone.", "The cut isn't flat, but goes round some atoms.", "The cut breaks 30.5 Ba–O (2.85 to 3.09 Å) and 4.7 In–O (2.10 to 2.14 Å) bonds per nm², for the two new faces together.", "The slab's atoms weren't shaken in DFT, so any distortion that orders the orbitals at the face may have been missed. In our tests with a U on six faces whose ions have a choice of orbitals, shaking lowered two surface energies, by 12 and 23%.", "The slab is bare and stoichiometric. A learned potential (PET-OMat) chose its cut and starting positions, from which r²SCAN relaxed it, with its middle held. A reconstruction may have been missed.", "The remaining notes are on the crystal's structure and ground state.", "A real form can lie above another if it is made at high pressure or temperature. DFT can also misrank two forms, as r²SCAN puts rutile above anatase, and hcp Co above bcc.", "With spin–orbit coupling a gap in r²SCAN is usually too narrow, so it needn't be nearer the real one than the gap without.", "The magnetic orders were compared without spin–orbit coupling, which is strong on Ir, and can change which is lowest.", "r²SCAN can choose the wrong magnetic order, or give one to a crystal that really has none."], "caution": "Some of these results are doubtful; see the notes after them.", "structure": {"cell": {"a": 10.168, "b": 5.855, "c": 14.577, "beta": 90.35}, "sites": [["Ba", "4i", 0.0037, 0, 0.758], ["Ba", "4i", 0.3327, 0, 0.9085], ["Ba", "4i", 0.3412, 0, 0.5999], ["In", "2a", 0, 0, 0], ["In", "4i", 0.325, 0, 0.3513], ["Ir", "2c", 0, 0, 0.5], ["Ir", "4i", 0.3354, 0, 0.1587], ["O", "4i", 0.1304, 0, 0.3994], ["O", "4i", 0.1779, 0, 0.0791], ["O", "4i", 0.4843, 0, 0.2492], ["O", "8j", 0.0796, 0.2578, 0.9131], ["O", "8j", 0.1021, 0.2384, 0.5626], ["O", "8j", 0.2435, 0.2682, 0.7597]], "relaxed_in": "r²SCAN", "starting_structure": "a measured one from the Crystallography Open Database", "slab": {"atoms": 240, "thickness_A": 20.3, "surface_cell": {"a": 5.86, "b": 29.15, "gamma": 90.0}}}, "values": {"surface_energy_J_per_m2": 1.02, "ionisation_energy_eV": 3.08, "electron_affinity_eV": 2.96, "gap_at_face_eV": 0.12, "tensile_surface_stress_averaged_over_directions_N_per_m": 0.6, "outer_atoms_move_out_from_slab_middle_A": {"O": 0.03, "Ba": -0.18}, "moment_within_spheres_of_topmost_atoms_μB": {"Ir": 0.73}, "their_moment_within_spheres_in_the_crystal_μB": {"Ir": 0.84}}, "ground_state": {"method": "r²SCAN", "program": "dft", "energy_above_hull_meV_per_atom": 16, "magnetic_order": "ferromagnetic"}, "notes_on_the_results": {"notes": ["HSE06 wasn't run on this slab, and so gives no band edges, but it gives the crystal a gap of 1.21 eV.", "The values leave out spin–orbit coupling, which takes the crystal's gap from 0.12 to 0.00 eV, and can move both band edges. If it inverts the bands, the real face may have states that cross the gap.", "The remaining notes are on the crystal's structure and ground state.", "The crystal's relaxation began in space group P-3m1 with 30 atoms in the primitive cell, and didn't keep that symmetry.", "The crystal lies 16 meV per atom above another structure of this formula, one from Alexandria in space group Fm-3m.", "Without a U, the gap in r²SCAN of a compound with moments on an open d shell can be several times too narrow.", "By the formula's charges, its Ir has four 5d electrons, and in an octahedron spin–orbit coupling usually leaves such an ion with no moment (J = 0). So the real crystal may well have no moments on Ir, and no order of them. In our tests K₂OsBr₆ and Ba₂YIrO₆ kept their moments even with the coupling, though both are really non-magnetic (Warzanowski et al., doi:10.1103/PhysRevB.108.125120, 2023; and Hammerath et al., arXiv:1707.06027, 2017)."]}, "run_times": {"this_property": ["The learned potential PET-OMat, first guess at the structure, which DFT may not use (60 atoms): 13 s on 4 vCPUs (AMD EPYC).", "The learned potential PET-OMat, screening and relaxations of candidate slabs, 5 runs: from 7 s (at most 96 atoms) to 20 min (at most 200 atoms, 11 faces) on 16 vCPUs (AMD EPYC), summing to 32 min.", "r²SCAN single point, 20 runs (spin-polarised): from 49 s (60 atoms, 6 k-points, cell with vacuum) to 35 min (180 atoms, 10 k-points, cell with vacuum) on 16 vCPUs (AMD EPYC), summing to 2.6 h.", "r²SCAN single point, 5 runs (spin-polarised, cell with vacuum): from 11 min (120 atoms, 60 k-points) to 55 min (180 atoms, 40 k-points) on 32 vCPUs, summing to 2.2 h.", "r²SCAN relaxation in a fixed cell, 11 runs (spin-polarised, cell with vacuum): from 2.2 min (60 atoms, 12 k-points, 6 steps) to 18 min (120 atoms, 28 k-points, 8 steps) on 16 vCPUs (AMD EPYC), summing to 78 min.", "r²SCAN relaxation in a fixed cell, 2 runs (21 k-points, spin-polarised, cell with vacuum, 6 steps): 9.7 min (120 atoms) and 20 min (180 atoms) on 32 vCPUs (AMD EPYC).", "HSE06 single point with band energies (30 atoms, 24 k-points, bands at 3 k-points, spin-polarised): 94 s on 16 vCPUs (AMD EPYC).", "r²SCAN single point with band energies, 4 runs (spin-polarised): from 15 s (30 atoms, 24 k-points, bands at 1 k-point) to 20 min (240 atoms, 5 k-points, bands at 13 k-points, cell with vacuum) on 16 vCPUs, summing to 28 min.", "HSE06 single point (120 atoms, 8 k-points, spin-polarised, cell with vacuum): 22 min on 32 vCPUs (AMD EPYC).", "HSE06 single point, 3 runs (60 atoms, spin-polarised, cell with vacuum): from 6.4 min (6 k-points) to 33 min (8 k-points) on 16 vCPUs (AMD EPYC), summing to 50 min.", "Together these used 189 vCPU-hours.", "These runs were for 5 cuts of its faces together."]}}